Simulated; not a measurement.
{"formula": "La6As5P", "space_group": "C2/m", "property": "band gap", "method": {"name": "HSE06, without phonons or spin–orbit coupling", "program": "dft", "known_error": "In our tests HSE06 closed several narrow gaps, of up to 0.3 eV, and an optical one of 0.75 eV. A zero can also be false where the real crystal has a lower symmetry."}, "caution": "The crystal's structure or ground state is in some doubt; see the notes after the results.", "structure": {"cell": {"a": 7.539, "b": 13.055, "c": 7.538, "beta": 109.46}, "sites": [["La", "4i", 0.2527, 0, 0.7481], ["La", "8j", 0.2478, 0.335, 0.7483], ["As", "2a", 0, 0, 0], ["As", "4g", 0, 0.3327, 0], ["As", "4h", 0, 0.1666, 0.5], ["P", "2d", 0, 0.5, 0.5]], "relaxed_in": "r²SCAN+rVV10", "starting_structure": "a calculated one from the Alexandria database"}, "values": {"band_gap_eV": 0.0}, "ground_state": {"method": "r²SCAN+rVV10", "program": "dft", "energy_above_hull_meV_per_atom": 2, "band_gap_eV": 0.0, "magnetic_order": "none"}, "notes_on_the_results": {"notes": ["The bands touch, cross or nearly do, so any gap is under 0.05 eV.", "The band edges aren't followed once the gap has closed, so how far the bands overlap or have crossed is unknown.", "The remaining notes are on the crystal's structure and ground state.", "The ground state's bands, in r²SCAN+rVV10, touch or overlap only slightly, and that functional can close a real gap."]}, "run_times": {"this_property": ["HSE06 single point with band energies (12 atoms, 36 k-points, bands at 3 k-points): 28 s on 16 vCPUs (AMD EPYC)."]}}